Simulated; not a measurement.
{"film": "amorphous Ga–Zn oxide (Ga:Zn = 2:1)", "defect": "an oxygen vacancy", "method": "Plane-wave PAW DFT in VASP 6.6.1, with the potentials In_d, Ga_d_GW, Zn, O and H, at 450 eV, in a periodic amorphous cell of about 72 metal atoms, made self-consistent at the one k-point (¼, ¼, ¼). Each run begins with a rough one in PBEsol, which in a charged cell gives a BRMIX warning, as it starts from neutral atoms. Every run is a single point at a structure that r²SCAN relaxed in our DFT code, in a cell that a learned potential had quenched. A defect's structure is a minimum from a search about one site. It needn't be the lowest there, nor its charge the stable one. The cell has one defect for about 100 O, and a uniform background cancels any charge. Its O are matched to the perfect film's by the least movement, which also names any vacant site, and a distance from the defect is from the nearest of that site and its H. The O K edge is the absorption of X-rays by one O's 1s electron, in the dipole approximation, as the mean of three polarisations. The cell is made self-consistent, without spin, with a whole 1s electron or half of one taken from that O and from the cell, in the meta-GGA r²SCAN or LAK. With that density held, the empty levels are found at four special k-points. A line's energy is its level, plus the cost in total energy of the whole hole in the same functional, plus one constant for each method, which puts crystalline ZnO's highest peak at 537.6 eV, the median of seven published spectra, which span 1.1 eV. Lines are Gaussians, 1 eV wide at half height, and there are no vibrations or excitations of a second electron. Everything is for 528 to 548 eV. The edge is where the cross-section first reaches 0.25 Mb, the mean energy is weighted by it, and a peak is a maximum that stands out by 3% of the highest. An initial-state shift is the depth of r²SCAN's 1s level with no hole, less the mean in the perfect cell. For that, the levels of the half of the atoms that lie furthest from the defect are aligned with the perfect cell's. The O is the hydroxyl's, or at a vacancy the one within 4 Å whose level the vacancy changes most, up or down. It's compared with the O at the same site of the perfect film. A film's spectrum would be the mean over all its O. The initial-state shifts aren't corrected for the charged defect's periodic images or background. In, Ga and Zn count as bonded to O within 2.65, 2.35 and 2.5 Å, and to H within 2.45, 2.2 and 2.25, and H to O within 1.3.", "film's_making": "The film is modelled by 8 cubic, periodic and stoichiometric cells of 168 atoms, with no surface and no hydrogen of their own. A learned potential cooled each from a melt, at 10 K/ps from 1,900 to 700 K, at no pressure. r²SCAN relaxed the cells to zero pressure, though a cube keeps a shear stress of about 1 GPa, and aged them: it put a vacancy (neutral, and +2) or a proton at each O, or a hydride beside each metal atom, relaxed, undid that and relaxed again, and kept any form that was over 0.04 eV lower with no O–O or metal–metal bond. A wider search can still find lower ones. A sputtered or ALD film isn't made so, and its structure may differ.", "known_errors": "At three sites in r²SCAN with a whole hole, a 3×3×3 mesh in place of the four k-points changed the cross-section by 1% on average, and moved the edge and peaks by at most 0.1 eV, though a faint peak can come or go. No larger cell was tried, and no second code has repeated a spectrum.", "lab_check": "Six measured peaks of crystalline β-Ga₂O₃, In₂O₃ and Mg(OH)₂ were compared with our nearest ones. On the scale that we had fixed beforehand, from the highest peaks of ZnO and MgO, r²SCAN's with a whole hole were 1.0 eV off on average, or 30% of the peaks' spacing, which misses our bar of 15%. That matched different peaks of MgO, so after seeing the spectra we set the scale here on ZnO alone. On it the miss is 0.5 eV (15%) with a whole hole in either functional, which is no fresh test. Half a hole does as well on the oxides, but gives no separate first peak in the hydroxide. The heights weren't checked, and we found no measured spectrum of a film like these or of a defect.", "series": "O K edges: oxygen vacancies in amorphous Ga–Zn oxide (Ga:Zn = 2:1)", "cell": {"name": "cell 3, site 101", "atoms_with_no_defect": "Ga48 Zn24 O96", "side_Å": 12.69, "film's_density_g/cm³": 5.08}, "charge": "+2", "metals_about_the_vacant_site_in_the_perfect_film": "Ga3Zn", "atoms_within_4_Å_of_the_defect_or_described_below,_by_their_numbers_in_this_cell,_xyz_in_Å": "the vacant site: 0.00 0.00 0.00; Ga 31: 0.99 -0.46 -2.09; Ga 3: -0.97 1.90 -1.20; O 118: 2.12 1.34 0.48; Ga 2: 1.69 0.33 1.88; O 130: 0.37 1.26 -2.27; O 76: -2.24 0.54 -1.29; Zn 55: -0.53 -1.66 2.09; O 100: -0.44 -1.71 -2.12; O 111: -0.48 2.69 0.43; O 72: 1.36 -1.43 1.99; O 79: 2.43 -0.89 -1.08; O 123: -1.78 -2.31 0.82; Zn 52: -2.87 -0.97 -0.09; O 144: 0.57 0.93 3.15; Ga 35: 1.53 3.14 0.35; O 95: 0.95 -3.45 0.03; Ga 7: 0.34 -3.34 -1.62; O 138: -3.45 0.20 1.41; Zn 48: 3.60 0.74 -0.74; Zn 57: -0.28 2.68 2.75", "about_this_form": ["The film doesn't go back once this defect is undone, so its changes include a lasting rearrangement."], "O": "atom 95", "is": "the most changed O within 4 Å", "neighbours_(and_how_many_O_each_metal_has)": "Ga at 1.76 Å (4 O), Ga at 1.77 Å (4 O)", "from_the_defect_Å": 3.58, "in_the_perfect_film": "Ga at 1.80 Å (4 O), Ga at 1.81 Å (4 O), Zn at 2.01 Å (4 O)", "moved_from_there_Å": 0.27, "initial-state_shift_in_r²SCAN_eV": -0.71, "of_which_the_change_from_the_perfect_film_eV": -0.92, "absorption_in_the_perfect_film": {"cross-section_in_Mb_at_every_0.5_eV_from_528_eV": {"r²SCAN, whole hole": "0.00 0.00 0.00 0.00 0.00 0.00 0.00 0.02 0.09 0.17 0.29 0.46 0.69 0.94 1.09 1.07 0.95 0.89 0.95 1.07 1.03 0.92 0.85 0.76 0.68 0.53 0.42 0.39 0.35 0.34 0.35 0.38 0.41 0.42 0.40 0.39 0.37 0.34 0.34 0.35 0.34", "r²SCAN, half a hole": "0.00 0.00 0.00 0.00 0.00 0.00 0.01 0.03 0.08 0.16 0.26 0.37 0.53 0.72 0.88 0.92 0.90 0.87 1.01 1.21 1.24 1.21 1.20 1.16 0.97 0.73 0.61 0.51 0.44 0.44 0.47 0.52 0.54 0.51 0.48 0.47 0.43 0.42 0.43 0.41 0.38", "LAK, whole hole": "0.00 0.00 0.00 0.00 0.00 0.00 0.00 0.03 0.10 0.17 0.30 0.48 0.71 0.93 1.05 1.03 0.93 0.87 0.92 1.04 0.99 0.88 0.81 0.73 0.64 0.50 0.40 0.37 0.34 0.32 0.33 0.37 0.41 0.42 0.41 0.39 0.36 0.33 0.33 0.34 0.33"}, "peaks_in_eV_(and_Mb)": {"r²SCAN, whole hole": "535.2 (1.10), 537.6 (1.08), 544.3 (0.42)", "r²SCAN, half a hole": "535.5 (0.92), 537.8 (1.25), 544.0 (0.54)", "LAK, whole hole": "535.2 (1.06), 537.6 (1.05), 544.3 (0.42)"}, "edge_eV": {"r²SCAN, whole hole": 532.86, "r²SCAN, half a hole": 532.94, "LAK, whole hole": 532.83}, "mean_energy_eV": {"r²SCAN, whole hole": 538.94, "r²SCAN, half a hole": 539.46, "LAK, whole hole": 538.9}}, "absorption_with_the_defect": {"cross-section_in_Mb_at_every_0.5_eV_from_528_eV": {"r²SCAN, whole hole": "0.00 0.00 0.00 0.00 0.00 0.03 0.10 0.25 0.42 0.51 0.60 0.76 0.91 0.93 0.79 0.68 0.67 0.77 0.81 0.78 0.81 0.83 0.75 0.62 0.50 0.42 0.37 0.36 0.35 0.33 0.31 0.31 0.36 0.39 0.42 0.43 0.45 0.43 0.38 0.33 0.33", "r²SCAN, half a hole": "0.00 0.00 0.00 0.00 0.01 0.04 0.10 0.22 0.31 0.39 0.54 0.71 0.83 0.87 0.83 0.74 0.77 0.86 0.91 0.92 1.00 1.10 1.04 0.85 0.67 0.55 0.50 0.49 0.47 0.41 0.37 0.40 0.42 0.44 0.47 0.50 0.53 0.48 0.41 0.39 0.41", "LAK, whole hole": "0.00 0.00 0.00 0.00 0.00 0.04 0.12 0.27 0.42 0.48 0.59 0.76 0.90 0.91 0.77 0.67 0.68 0.78 0.80 0.77 0.80 0.79 0.70 0.57 0.47 0.40 0.35 0.34 0.34 0.33 0.31 0.32 0.36 0.39 0.41 0.43 0.44 0.42 0.36 0.33 0.33"}, "peaks_in_eV_(and_Mb)": {"r²SCAN, whole hole": "534.3 (0.95), 538.4 (0.83), 546.1 (0.45)", "r²SCAN, half a hole": "534.5 (0.87), 538.6 (1.10), 545.9 (0.53)", "LAK, whole hole": "534.2 (0.93), 536.8 (0.80), 538.2 (0.81), 546.0 (0.44)"}, "edge_eV": {"r²SCAN, whole hole": 531.51, "r²SCAN, half a hole": 531.65, "LAK, whole hole": 531.45}, "mean_energy_eV": {"r²SCAN, whole hole": 538.56, "r²SCAN, half a hole": 538.94, "LAK, whole hole": 538.51}}, "change_from_the_perfect_film_eV": {"edge": {"r²SCAN, whole hole": -1.34, "r²SCAN, half a hole": -1.29, "LAK, whole hole": -1.39}, "mean energy": {"r²SCAN, whole hole": -0.38, "r²SCAN, half a hole": -0.52, "LAK, whole hole": -0.39}}, "run_times": ["r²SCAN ground state, with core levels and field gradients, in VASP, 2 runs (167 to 168 atoms): 590 to 660 s each on 16 vCPUs (AMD EPYC, Intel Xeon).", "r²SCAN single point with a core hole, and its absorption at that density, in VASP, 2 runs (167 to 168 atoms): 1,664 to 1,815 s each on 16 vCPUs (AMD EPYC, Intel Xeon).", "r²SCAN single point with half a core hole, and its absorption at that density, in VASP, 2 runs (167 to 168 atoms): 1,738 to 1,834 s each on 16 vCPUs (Intel Xeon).", "LAK single point with a core hole, and its absorption at that density, in VASP, 2 runs (167 to 168 atoms): 2,222 to 2,377 s each on 16 vCPUs (AMD EPYC, Intel Xeon).", "LAK ground state, with core levels and field gradients, in VASP, 2 runs (167 to 168 atoms): 624 to 630 s each on 16 vCPUs (AMD EPYC)."]}